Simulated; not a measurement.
{"material": "amorphous Ti₀.₆Si₀.₄O₁.₄₅N₀.₃₆ on InP", "family": "amorphous insulators on silicon, germanium and other cubic channels", "design": {"channel": "InP", "host": "Ti", "guest": "Si", "share": 0.4, "nitrogen": 0.2}, "what": "band alignment of amorphous Ti₀.₆Si₀.₄O₁.₄₅N₀.₃₆ and InP(001), as the mean of 10 stacks", "method": "A stack is periodic, with two abrupt interfaces on InP(001), and has no native oxide, interlayer, hydrogen or fixed charge. Both of the channel's faces end in In. The insulator has just enough extra anions to take the electrons of the faces' cut bonds. The insulator was melted and quenched between the faces by the learned potential PET-MAD, with every mass set to 25 u, under restraints that keep the channel whole, its back bonds free of anions, the anions apart and the film unpolarised. Then r²SCAN relaxed it for up to about eight steps at one k-point, with the channel's inner planes held, and lined up the two sides by the potentials at their atoms. The insulator's edges are medians over 6 cells of the glass alone, which PET-MAD quenched and r²SCAN relaxed. They are from PBE0 with 1/ε∞ of exact exchange, in one snapshot of PET-MAD's zero-point and 300 K vibrations. The channel's edges are HSE06's at r²SCAN's lattice, with the valence edge raised as spin–orbit coupling raises r²SCAN's. The code is our DFT code, but for the channel's lattice and spin–orbit shift and the glass's ε∞, which are VASP's. The optical permittivity is from r²SCAN in VASP.", "check_against_measurements": {"summary": "This method failed its check, against internal photoemission from one group on 12 channels and photoemission from seven groups on silicon. Between channels, a change in the insulator's conduction edge over the channel's valence edge was 0.68 eV off (root mean square), where 0.5 was allowed and predicting no change gives 0.70. A change of insulator was 0.69 eV off for electrons, against 0.64, and 0.87 for holes, against 0.92. Without silica, both were about twice as far off as predicting no change. Against internal photoemission, the conduction edges of insulators other than silica lay 0.5 eV too low on silicon, on average, and 0.5 eV too high on germanium. Barriers for holes were 0.7 eV too high on average, and Al₂O₃'s and HfO₂'s on silicon 0.9 to 2.3 eV too high. Nine of the alloy channels weren't compared, SiGe among them. The channel's gap, which the barrier for electrons subtracts, is unchecked, as are the density, the permittivity and the bonds.", "properties": {}}, "caveats": ["The potential feels no long-range field, and it sets where the ions near the interface end up, and so the interface's dipole. Melting eight pairs again in r²SCAN moved their mean barriers by up to 0.7 eV, and the standard errors leave that out.", "A stack has a gap if r²SCAN gives it over 0.3 eV at its one k-point. The others are averaged in, and the mean is unsound if they are the majority.", "By our own rule, a cell is partly crystallised if its cations' strongest Bragg peak is over half a perfect crystal's. Glassy ones have 0.15 to 0.4 of it, and some lie between.", "The hybrid's gaps of these glasses can miss those of real films by about 2 eV either way. Silica's is 9.9 eV against a measured 8.9 (Afanas'ev and Stesmans, 2000)."], "percent_of_stacks_with_a_gap": 100.0, "channel_gap_ev": 1.329, "values": {"electron_barrier_ev": 1.77, "hole_barrier_ev": 1.621, "insulator_gap_ev": 4.721, "density_g_cm3": 2.805, "optical_permittivity": 3.745}, "standard_errors_of_sampling": {"electron_barrier_ev": 0.131, "hole_barrier_ev": 0.133, "insulator_gap_ev": 0.106, "density_g_cm3": 0.066, "optical_permittivity": 0.081}, "standard_deviation_between_stacks_ev": 0.382, "with_the_glass_edges_from": {"r2scan": {"electron_barrier_ev": 0.855, "hole_barrier_ev": 0.651}, "hse06": {"electron_barrier_ev": 1.333, "hole_barrier_ev": 1.202}, "dielectric_dependent_pbe0_at_rest": {"electron_barrier_ev": 1.787, "hole_barrier_ev": 1.705}}, "partly_crystallised_but_counted_with_the_rest": {"stacks": "0 of 10", "cells_of_the_glass": "0 of 6"}, "definitions": "The barrier for holes is the channel's valence edge less the insulator's, and that for electrons is the insulator's conduction edge less the channel's. By our own rule, the glass's valence edge passes over one filled level for every 20 anions, which in oxides usually puts it 0.2 to 0.7 eV under the highest, and with nitrogen can put it further. Its conduction edge passes over up to as many empty levels that are spread over fewer than ten atoms.", "run_times": ["r²SCAN and HSE06 on the channel's crystal in our DFT code (8 atoms): 28 s on 16 vCPUs (AMD EPYC).", "melt, quench and vibrations of the glass with PET-MAD, 6 runs (113 atoms): 1,363 to 2,914 s each on 4 vCPUs (AMD EPYC, Intel Xeon).", "r²SCAN relaxation of the glass in our DFT code, 6 runs (113 atoms): 298 to 844 s each on 16 vCPUs (Intel Xeon).", "levels of the glass in our DFT code, once with HSE06 and twice with dielectric-dependent PBE0, 6 runs (113 atoms): 553 to 2,884 s each on 16 vCPUs (AMD EPYC, Intel Xeon).", "melt and quench of the insulator on the channel with PET-MAD, 10 runs (254 atoms): 646 to 1,513 s each on 16 vCPUs (AMD EPYC, Intel Xeon).", "r²SCAN relaxation of the stack in our DFT code, 10 runs (254 atoms): 183 to 639 s each on 16 vCPUs (AMD EPYC, Intel Xeon)."]}